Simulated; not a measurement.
{"step": "SiH4* → SiH3* + H*", "covered_by": "Si*, 12 in the cell, or 7.6 a nm²", "face": "IrSi(011)", "about": "Part of a network of reactions for the thermal atomic layer deposition of IrSi on itself. The slab was cut from the crystal at rev-vdW-DF2's lattice (a = 5.556, b = 3.295, c = 6.265 Å), and is 7.4 Å thick, with its lowest 50% of atoms held and Si outermost. In rev-vdW-DF2 it had the lowest surface energy, by only 1 to 3%, of 38 endings of 9 low-index faces that aren't polar, each in its smallest cell, at chemical potentials midway between those of the film's equilibria with its two neighbouring solids. In rev-vdW-DF2's tests of this slab with Cl, CO and an adatom, a finer k-mesh than the energies' moved an energy of adsorption by up to 0.03 eV (1.6%), and more held layers by 0.07 eV (4.1%), where the percentages are of those energies' mean size.", "method": "Plane-wave PAW DFT in our DFT code. rev-vdW-DF2 made the structures and vibrations, from starts that learned potentials proposed, and r²SCAN+rVV10, optB88-vdW and RPBE are single points on those structures. optB88-vdW is close kin to rev-vdW-DF2, so their agreement shows little. RPBE has no dispersion, so it binds large fragments too weakly, to the slab and to each other. A star marks what is adsorbed. Energies are electronic, with no zero-point energy unless they say so. PET-MAD ran with D3 dispersion. The slab is Ir48Si48, with its lowest 48 atoms held, in a cell of 1.57 nm² by 25 Å, with a dipole correction. Its k-mesh is 2×2 shifted for structures and 2×2 shifted for energies, which are extrapolated from a Gaussian smearing of 0.2 eV. Each energy had a search for lower electronic states. rev-vdW-DF2's also tested for a magnet, and the other methods have spin only where it found one. In a bond or a structure the slab's atoms are marked (s) and the layer's (l), and z is from the slab's highest atom under the layer alone. Atoms count as bonded within 1.22 times the sum of their covalent radii plus 0.1 Å, and hollows of different stacking aren't told apart. Wavenumbers are with the slab held still, so by the reduced mass the stretch of a bond to one of its atoms is too low, by up to about half where that atom is much the lighter. The layer is held still too, so the stretch of a heavy atom's bond to one of its light atoms can be several times too low. The layer serves as the surface. Its atoms stay near their places in the lowest arrangement found in which all touch the slab, and none of the slab's moves by over about 1.8 Å. Each energy is taken against that layer alone. Whatever the equation names is added to the whole layer. Whether such a layer would form, or last at a process's temperature, isn't tested here. Each reactant and product is at its lowest found, in a cell of its own with the whole layer. But SiH4* was sought by landing the free molecule, so a lower form may lie behind a barrier. A path may pass through such a form, and the values still count from the given one.", "the_layer_alone_in_rev-vdW-DF2": {"copies_by_their_bonds": {"Si to 2 Ir and 1 Si": 8, "Si to 2 Ir": 4}, "contacts_of_bonding_length_between_copies": {"Si–Si": 12}}, "search": "The learned potential PET-MAD began 18 scans and 40 guesses with the bonds half made, and refined the lowest. DFT tried 3 of its lowest paths, and a lower one may exist. Moves between sites are taken to be faster than the step.", "known_errors": ["Against 15 barriers of small molecules on Ru, Rh, Ir and NiAl, derived from measurements (three are those of functionals that match molecular beams, one of them RPBE), the mean absolute error was 0.41 eV (46% of the mean size) in rev-vdW-DF2, 0.50 (55%) in r²SCAN+rVV10, 0.35 (39%) in optB88-vdW and 0.16 (18%) in RPBE. On average rev-vdW-DF2 put the 7 from the gas 0.56 eV (77%) too low, the 5 splittings on the surface 0.29 eV (31%) too low and the 3 recombinations 0.28 eV (22%) too high. In rev-vdW-DF2, 29 differences between them of over 0.2 eV (0.87 on average) were 58% off, and 86% had the right sign. So rev-vdW-DF2 missed our pass mark (0.2 eV and 25%, with differences under 50% off and 85% right in sign). RPBE met it. Trends between faces are barely tested. No measured case had a halogen, a precursor or a large ligand, or was on Mo or a silicide.", "That check is of clean faces. Among spectators only two values were checked, water's binding among O on Ru and CO's barrier to burning among O on Rh (with 0.44 of a layer, against the measured 0.5), and the mean absolute error was 0.18 eV (20% of the mean size) in rev-vdW-DF2, 0.33 (37%) in r²SCAN+rVV10, 0.18 (21%) in optB88-vdW and 0.27 (30%) in RPBE. These are too few for a pass.", "A lower arrangement may exist. A fragment that is no step's reactant has seldom had such a start.", "Of 161 random states and tops on covered faces, a search twice as long from another seed found one lower by over 0.1 eV for 29 (18%), by 1.12 eV at most, and only a higher one for 25. It found one for 1 of the 2 that had none.", "In 14 random cases with no spin in the narrower cells, VASP's r²SCAN+rVV10 gave the saddles' heights over their two ends within 0.008 eV of this program's on average (1.0% of their mean size), and 0.04 eV at worst."], "outcome": "The top is a saddle that was converged on DFT's forces, with a negative curvature along its mode. DFT relaxations from its two sides gave the structures before and after it. Those could stop at 0.05 eV/Å, so either may be a shelf and no true minimum.", "top_above_the_reactants_eV": {"covered": {"rev-vdW-DF2": 0.23, "r²SCAN+rVV10": 0.2, "optB88-vdW": 0.29, "RPBE": 0.32, "range": "0.12 eV, 46% of their mean size (0.09 eV without RPBE)"}}, "top_above_the_free_molecule_eV": {"covered": {"rev-vdW-DF2": -0.08, "r²SCAN+rVV10": -0.12, "optB88-vdW": -0.06, "RPBE": 0.49, "range": "0.61 eV, 325% of their mean size (0.06 eV without RPBE)", "signs": "differ, but only by RPBE's"}}, "top_above_the_products_eV": {"covered": {"rev-vdW-DF2": 1.11, "r²SCAN+rVV10": 1.37, "optB88-vdW": 1.19, "RPBE": 1.26, "range": "0.26 eV, 21% of their mean size (0.26 eV without RPBE)"}}, "reaction_energy_eV": {"covered": {"rev-vdW-DF2": -0.88, "r²SCAN+rVV10": -1.16, "optB88-vdW": -0.9, "RPBE": -0.95, "range": "0.28 eV, 29% of their mean size (0.28 eV without RPBE)", "signs": "agree"}}, "rates": {"about": "By transition-state theory, at kT/h over the highest in free energy of the top and the two sides, with no tunnelling, diffusion or count of equivalent paths. Where two fragments meet, a constant is per site, and is to be multiplied by both coverages. The adsorbate's atoms vibrate harmonically on a rigid slab, with imaginary modes and those under 50 cm⁻¹ raised to that, which understates the entropy of what is loosely bound. They leave out the layer's own vibrations and the entropy of its arrangements.", "°C": [200, 300, 400], "forward": {"rev-vdW-DF2_zero_point_change_to_the_top_eV": -0.05, "rev-vdW-DF2_prefactor_over_the_top_at_300_°C_per_s": "1.3e+11", "log10_rate_constant_per_s": {"rev-vdW-DF2": [9.2, 9.5, 9.7], "r²SCAN+rVV10": [9.5, 9.7, 9.9], "optB88-vdW": [8.5, 9.0, 9.3], "RPBE": [8.3, 8.8, 9.1], "range": [1.2, 0.9, 0.8], "range_without_RPBE": [1.0, 0.7, 0.6]}}, "backward": {"rev-vdW-DF2_zero_point_change_to_the_top_eV": -0.06, "rev-vdW-DF2_prefactor_over_the_top_at_300_°C_per_s": "3.6e+12", "log10_rate_constant_per_s": {"rev-vdW-DF2": [1.3, 3.3, 4.7], "r²SCAN+rVV10": [-1.4, 1.0, 2.8], "optB88-vdW": [0.4, 2.6, 4.1], "RPBE": [-0.3, 1.9, 3.5], "range": [2.7, 2.3, 1.9], "range_without_RPBE": [2.7, 2.3, 1.9]}}, "from_the_gas": {"about": "Of an ideal gas that is trapped at every collision, and then either leaves or takes this step, on 15 sites a nm².", "collisions_per_site_and_s_at_10_Pa": [14000.0, 13000.0, 12000.0], "log10_chance_per_collision": {"rev-vdW-DF2": [-1.8, -1.8, -1.9], "r²SCAN+rVV10": [-1.3, -1.5, -1.6], "optB88-vdW": [-2.0, -2.0, -2.0], "RPBE": [-7.8, -6.8, -6.1], "range": [6.5, 5.3, 4.5], "range_without_RPBE": [0.7, 0.5, 0.4]}}}, "in_rev-vdW-DF2": {"apart": {"SiH4*": "no bond to the slab", "H*": "H to 1 Si", "SiH3*": "Si to 1 Si"}, "along_the_path": {"before": {"eV_against_the_top_on_the_structures_mesh": -0.22, "parting_Si1–H3_Å": 1.5, "bonded": "no bond to the slab"}, "top": {"eV_against_the_top_on_the_structures_mesh": 0.0, "parting_Si1–H3_Å": 1.67, "bonded": "Si to 1 Si; H to 1 Si"}, "after": {"eV_against_the_top_on_the_structures_mesh": -1.1, "parting_Si1–H3_Å": 3.21, "bonded": "Si to 1 Si; H to 1 Si"}}, "at_the_top": {"bonds_to_the_slab_Å": {"Si1–Si(l)": [2.85], "H3–Si(s)": [1.76]}, "own_bonds_Å": {"Si1–H2": 1.5, "Si1–H3": 1.67, "Si1–H4": 1.5, "Si1–H5": 1.49}, "bader_charge_e": -0.2, "bader_charges_e": {"Si1": 2.32, "H2": -0.65, "H3": -0.59, "H4": -0.64, "H5": -0.64}, "work_function_eV": {"the_layer_alone": 4.72, "with_it": 4.73}, "wavenumbers_cm-1": "192i 76 130 194 365 412 580 762 828 891 954 1345 2085 2112 2156", "structure_Å": "Si1 0.00 0.00 3.08; H2 -1.10 0.88 3.61; H3 -0.24 0.67 1.56; H4 -0.29 -1.35 3.66; H5 1.30 0.55 3.55; Si(l) 1.17 -1.56 1.00; Si(s) -0.46 1.27 -0.08"}}, "notes": ["On the clean face's lowest proposed path DFT found no saddle, as it only falls towards the products, so there is no top to compare.", "SiH4* is taken as it lands from the gas, with no full bond from its Si to the slab. A form with one may be much lower, and may be the one in which it lands on another face.", "In RPBE the reactant lies above the free molecule at this structure, so barriers and rates from that state mean little there."], "doubts": ["Some of these results are doubtful; see the notes after them."], "notes_on_the_results": {"doubts": ["In rev-vdW-DF2 2 of 5 starts of SiH3* on the clean face didn't stay as they were. The lowest of those became SiH2* + H*, 0.30 eV below the given state, which may be short-lived."]}, "run_times": ["a search for a fragment's layers with the learned potential PET-MAD (132 atoms): 5,184 s on 16 vCPUs (AMD EPYC).", "anneals by molecular dynamics, and relaxations with a learned potential, and not DFT (108 atoms): 85 s on one shared H100.", "relaxations with a learned potential, and not DFT (108 atoms): 2 s on one shared H100.", "rev-vdW-DF2 relaxation of a slab in our DFT code, 5 runs (108 atoms): 110 to 162 s each on 16 vCPUs (AMD EPYC).", "rev-vdW-DF2 single point on a slab in our DFT code, with a search for lower electronic states, 4 runs (108 to 113 atoms): 108 to 393 s each on 16 vCPUs (AMD EPYC, Intel Xeon).", "a search for a fragment's poses with the learned potential PET-MAD (113 atoms): 221 s on 16 vCPUs (Intel Xeon).", "a search for a step's saddles with the learned potential PET-MAD (113 atoms): 788 s on 16 vCPUs (AMD EPYC).", "rev-vdW-DF2 search for a saddle and its ends in our DFT code, with the learned potential PET-MAD choosing the steps (113 atoms): 928 s on 16 vCPUs (AMD EPYC).", "r²SCAN+rVV10 single point on a slab in our DFT code, with a search for lower electronic states, 2 runs (108 to 113 atoms): 137 to 178 s each on 16 vCPUs (AMD EPYC).", "optB88-vdW single point on a slab in our DFT code, with a search for lower electronic states, 2 runs (108 to 113 atoms): 30 to 44 s each on 16 vCPUs (AMD EPYC).", "RPBE single point on a slab in our DFT code, with a search for lower electronic states, 2 runs (108 to 113 atoms): 34 to 56 s each on 16 vCPUs (AMD EPYC).", "rev-vdW-DF2 force constants of an adsorbate by finite differences in our DFT code (113 atoms): 918 s on 16 vCPUs (Intel Xeon)."]}